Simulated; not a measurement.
{"formula": "Ca8As5H", "space_group": "I-4", "property": "effective masses", "method": {"name": "r²SCAN+rVV10 without spin–orbit coupling or phonons, as the bare bands' conductivity masses, averaged over each edge's carriers at 300 K", "program": "The DFT code and BoltzTraP2 26.3.1", "known_error": "In our tests against HSE06 with spin–orbit coupling, r²SCAN's mean masses were 8% off for the electrons of 12 semiconductors and 13% off for the holes of nine, which were mostly too light."}, "notes": ["A carrier's mass is the harmonic mean over directions.", "The distance to the next band is the least at one k-point, among the states within 0.1 eV of the edge.", "Spin–orbit coupling splits a degenerate valence top, and can make the holes' density-of-states mass lighter.", "Coordinates of k are in the reciprocal axes of the conventional cell.", "The remaining notes are on the crystal's structure and ground state.", "The gap in r²SCAN+rVV10 is typically 20 to 30% too narrow, by our tests."], "values": {"electron_mass_mₑ": 2.4, "electron_masses_by_direction_mₑ": {"in the ab plane": 2.9, "along c": 1.8}, "electron_density_of_states_mass_mₑ": 3.7, "effective_density_of_conduction_states_at_300_K_per_cm3": 1.8e+20, "conduction_bottom_at": "zone-boundary point k = (0.5, 0.5, 0)", "distance_to_the_next_conduction_band_eV": 0.16, "hole_mass_mₑ": 0.84, "hole_masses_by_direction_mₑ": {"in the ab plane": 0.76, "along c": 1.0}, "hole_density_of_states_mass_mₑ": 1.6, "effective_density_of_valence_states_at_300_K_per_cm3": 5.1e+19, "valence_top_at": "Γ", "distance_to_the_next_valence_band_eV": 0.0}, "structure": {"cell": {"a": 8.807, "c": 8.921}, "sites": [["Ca", "8g", 0.0657, 0.18, 0.3013], ["Ca", "8g", 0.0753, 0.3126, 0.928], ["As", "2a", 0, 0, 0], ["As", "8g", 0.1325, 0.2501, 0.6159], ["H", "2c", 0, 0.5, 0.25]], "relaxed_in": "r²SCAN+rVV10", "starting_structure": "a calculated one from the Alexandria database"}, "ground_state": {"method": "r²SCAN+rVV10", "program": "dft", "energy_above_hull_meV_per_atom": 60, "magnetic_order": "none"}, "notes_on_the_results": {"notes": ["Two bands meet at the valence top, to within 5 meV."]}, "run_times": {"this_property": ["r²SCAN+rVV10 single point with band energies, 6 runs (14 atoms, 3×3×3 k-mesh): from 14 s (bands at 257 k-points) to 65 s (bands at 320 k-points) on 16 vCPUs, summing to 3.6 min.", "BoltzTraP2, band interpolation and Boltzmann transport (14 atoms, 6 bands, 578 irreducible k-points): 24 s on 4 vCPUs (AMD EPYC).", "Together these used 59 vCPU-minutes."]}}